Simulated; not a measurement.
{"formula": "KInSiSe2S", "space_group": "C2/m", "property": "refractive index and optical absorption", "method": {"name": "r²SCAN+rVV10 by independent particles, moved to HSE06's gap, without excitons, local fields, phonons or spin–orbit coupling", "program": "dft", "known_error": "In our tests on 54 crystals with direct gaps over 1.2 eV, it missed the refractive index measured below the gap by 3% on average, while Abbe numbers were about a quarter too high, and absorption near the edge was often only half the measured."}, "notes": ["The onsets share the error of HSE06's gap. In our tests on 150 semiconductors to which it gave 1 to 4 eV, HSE06 missed the measured gap by 0.3 eV on average, and was up to about 1 eV too narrow in ionic ones.", "Coordinates of k are in the reciprocal axes of the conventional cell.", "The remaining notes are on the crystal's structure and ground state.", "The gap in r²SCAN+rVV10 is typically 20 to 30% too narrow, by our tests."], "structure": {"cell": {"a": 12.748, "b": 6.695, "c": 9.455, "beta": 123.76}, "sites": [["K", "4i", 0.2202, 0, 0.835], ["In", "4i", 0.3857, 0, 0.599], ["Si", "4i", 0.1066, 0, 0.1775], ["Se", "4i", 0.0958, 0, 0.4048], ["Se", "4i", 0.306, 0, 0.2446], ["S", "4g", 0, 0.2416, 0]], "relaxed_in": "r²SCAN+rVV10", "starting_structure": "a calculated one from the Open Quantum Materials Database"}, "values": {"refractive_index_at_long_wavelengths": 2.49, "electronic_permittivity": 6.21, "refractive_index_at_589_nm": 2.82, "refractive_index_at_589_nm_by_polarisation": {"at 21° from c": 2.69, "at 55° from a": 2.82, "along b": 2.94}, "birefringence_at_long_wavelengths": 0.111, "birefringence_at_589_nm": 0.251, "abbe_number": null, "onset_of_direct_absorption_at_1_per_μm_eV": 2.38, "onset_above_band_gap_eV": 0.37, "onset_of_direct_absorption_at_10_per_μm_eV": 2.59, "direct_absorption_at_589_nm_per_μm": 0, "efficiency_of_an_ideal_solar_cell_0.5_μm_thick_by_direct_absorption_percent": 13.2}, "ground_state": {"method": "r²SCAN+rVV10", "program": "dft", "energy_above_hull_meV_per_atom": 87, "magnetic_order": "none"}, "notes_on_the_results": {"notes": ["Every transition is moved up by 0.33 eV, which makes the least direct gap 2.20 eV, as in HSE06. The band gap in HSE06 is 2.01 eV, and without phonons nothing is absorbed between the two.", "The transition across r²SCAN+rVV10's least direct gap, at the zone-boundary point k = (0.5, 0.5, 0), is forbidden or nearly so: its Kane energy 2|p|²/m is under 0.01 eV. The first transition at that point whose mean Kane energy is 1 eV or more lies 0.43 eV higher.", "Some polarisation reaches 1 per μm at 2.28 eV, and at 2.56 eV all of them do, a spread of 0.28 eV. The first polarisation lies along b and the last at 9° from c, 90° apart.", "Up to 9 eV, the mean ε₂, smoothed by 0.1 eV, has peaks of 7.2 at 4.8 eV, 6.8 at 5.9 eV and 6.6 at 7.6 eV.", "The mean index rises by 0.5760 from 656 to 486 nm, for an Abbe number of 3.2, which doesn't count, since the crystal absorbs at or near those wavelengths.", "Sunlight (AM1.5G) offers 14.4 mA/cm² above the band gap of 2.01 eV, of which a film 500 nm thick on a mirror, with no reflection at its front, absorbs 8.5 by direct transitions. With only the radiative loss of a perfect absorber with that gap, a film's efficiency would be 13.2%."]}, "run_times": {"this_property": ["HSE06 single point with band energies (12 atoms, 36 k-points, bands at 4 k-points): 44 s on 16 vCPUs (Intel Xeon).", "r²SCAN+rVV10 single point with independent-particle optics (12 atoms, 60 k-points, 124 bands, k·p interpolation between the k-points): 30 s on 4 vCPUs (AMD EPYC).", "r²SCAN+rVV10 single point with independent-particle optics (12 atoms, 60 k-points, 1 k-point for the optics, 23 empty bands): 20 s on 4 vCPUs (AMD EPYC).", "Together these used 15 vCPU-minutes."]}}